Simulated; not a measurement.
{"formula": "In2O3", "space_group": "Ia-3", "property": "the elastic constants, and the bulk, shear and Young's moduli", "method": {"name": "small strains, starting from the crystal as relaxed in AM05", "program": "VASP 6.6.1", "run_in": "AM05", "as_run": ["VASP strained the relaxed crystal, in AM05."], "in_general": "The cell is strained slightly along each independent direction, its atoms are relaxed, and the elastic constants are read from the stresses, in the ground state's own method and magnetic order. The moduli are Hill's means for a dense polycrystal at 0 K. They say how a perfect crystal gives at first, and nothing of when it yields or breaks. Our DFT code, VASP or ABINIT gives the forces and stresses, and our own scripts fit the constants to them. Outside our DFT code they also relax the atoms, and they correct VASP's stress for its cutoff."}, "notes": ["VASP strained the relaxed crystal, in AM05."], "values": {"bulk_modulus_in_GPa": 156, "shear_modulus_in_GPa": 61, "Young's_modulus_in_GPa": 161}, "structure": {"cell": {"a": 10.167}, "sites": [["In", "8a", 0, 0, 0], ["In", "24d", 0.2843, 0, 0.25], ["O", "48e", 0.0954, 0.1398, 0.6324]], "relaxed_in": "AM05", "starting_structure": "a measured one from the Crystallography Open Database"}, "notes_on_the_results": {"notes": ["Elastic constants in GPa (atoms relaxed under strains of about 1%): C₁₁ = 237, C₁₂ = 115, C₄₄ = 60.2.", "A polycrystal, by Hill's mean: bulk modulus 156 GPa, shear modulus 60.5 GPa, Young's modulus 161 GPa, Poisson's ratio 0.33."]}, "run_times": {"this_calculation": ["The learned potential PET-OMat, finite-difference Hessian to precondition DFT's relaxation, 3 runs (40 atoms): 8 to 13 s each on 4 vCPUs (AMD EPYC), summing to 34 s.", "VASP, AM05 relaxation in a fixed cell for the elastic constants, 3 runs (40 atoms, 32 k-points): from 6.6 min (2 steps) to 16 min (3 steps) on 32 vCPUs, summing to 38 min.", "Together these used 20 vCPU-hours."]}}